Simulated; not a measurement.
{"formula": "MgTi2O5", "space_group": "Cmcm", "property": "relaxed structure and formation energy", "method": {"name": "r²SCAN", "program": "dft", "known_error": "On oxides and halides in our tests, it missed measured formation enthalpies by 0.07 eV per atom and volumes by 1% on average. Its competing phases and elements may have used any of our builds. Put on one zero, their energies agreed within 0.13 meV per atom in nine of ten, but about one magnetic run in fifty ended in another state."}, "notes": ["A learned potential took the relaxation's first steps, and DFT finished it. No distortion of lower symmetry was looked for, except any that an order of spins or orbitals brings, so the crystal may be unstable against one.", "The hull is built from a list of measured and predicted phases of these elements, in the same method. Most of those were relaxed by a learned potential and then loosely by DFT, which in a few left the potential's cell as it was.", "In our tests the cohesive energies of 22 transition metals missed by 0.4 eV per atom on average, and a compound carries its elements' errors in proportion.", "A label such as O1 counts that element's sites, in the structure's order.", "A crystal with this formula and space group has been made, but this one began from another, predicted structure, and needn't have the same arrangement of atoms.", "The formation energy is relative to hcp Mg, ω-Ti (lower in r²SCAN than its usual form) and O₂ molecules.", "The relaxed crystal is itself among the listed phases, one from the Materials Project.", "In a wide-gap oxide of Ti, V, Nb, Ta, Mo or W, the gap in r²SCAN is typically 0 to 15% below the measured edge of absorption, by our tests."], "values": {"formation_energy_eV_per_atom": -3.169, "energy_above_hull_meV_per_atom": 105, "cohesive_energy_eV_per_atom": 6.33, "band_gap_eV": 3.2, "gap_is_direct": false, "least_direct_gap_eV": 3.23, "density_g_per_cm3": 3.17, "volume_Å3_per_atom": 13.1, "magnetic_order": "none", "dimensions_of_bonding": 3, "is_polar": false, "nearest_neighbours_Å": {"Ti–O": 1.67, "Mg–O": 1.98}, "neighbours": {"Mg": "6 O (2 at 1.98, 2 at 2.09 and 2 at 2.38 Å)", "Ti": "5 O (1 at 1.67 and 4 at 1.96 to 2.02 Å) [TiO₅ square pyramid]", "O1": "2 Ti at 1.97 Å and 2 Mg at 2.09 Å", "O2": "1 Ti at 1.67 Å and 1 Mg at 1.98 Å", "O3": "3 Ti (2 at 1.96 and 1 at 2.02 Å) and 1 Mg at 2.38 Å"}, "shortest_distances_of_other_pairs_Å": {"Ti–Ti": 3.05, "Mg–Ti": 3.18, "Mg–Mg": 3.7}, "lowest_mixture_of_other_formulas": [{"formula": "MgTiO3", "space_group": "R-3", "share_of_atoms": 0.625, "formation_energy_eV_per_atom": -3.241, "structure_is_from": "the Materials Project"}, {"formula": "TiO2", "space_group": "I4_1/amd", "share_of_atoms": 0.375, "formation_energy_eV_per_atom": -3.326, "structure_is_from": "the Materials Project"}], "energy_above_that_mixture_meV_per_atom": 103}, "measured": ["Measured: band gap 3.6 eV (298 K).", "Measured: band gap 3.4 eV (pseudobrookite).", "Measured: density 3.58 g/cm³.", "Measured: density 3.66 g/cm³ (theoretical full density).", "Measured: formation enthalpy -2509 kJ/mol (298 K, NIST-JANAF thermochemical tables).", "Measured: formation enthalpy -2509.3 kJ/mol (298 K, solution calorimetry).", "Measured: volume 11.37 Å³/atom (diffraction)."], "structure": {"cell": {"a": 3.702, "b": 9.998, "c": 11.325}, "sites": [["Mg", "4c", 0, 0.1035, 0.25], ["Ti", "8f", 0, 0.2025, 0.5983], ["O", "4c", 0, 0.7002, 0.25], ["O", "8f", 0, 0.0387, 0.6285], ["O", "8f", 0, 0.2383, 0.0773]], "relaxed_in": "r²SCAN", "before_relaxation": {"source": "a calculated one from the Materials Project", "space_group": "Cmcm", "cell": {"a": 3.727, "b": 10.152, "c": 11.478}, "sites": [["Mg", "4c", 0, 0.1008, 0.25], ["Ti", "8f", 0, 0.204, 0.5987], ["O", "4c", 0, 0.699, 0.25], ["O", "8f", 0, 0.0415, 0.6302], ["O", "8f", 0, 0.2381, 0.0767]]}}, "notes_on_the_results": {"notes": ["Through its 6 O, Mg shares edges with 4 Ti, and corners with 2 Mg (Mg–O–Mg 125°) and 4 Ti. Through its 5 O, Ti shares edges with 2 Mg and 2 Ti, and corners with 2 Mg and 3 Ti (Ti–O–Ti 121 to 142°).", "The crystal lies 105 meV per atom above another structure of this formula, one from the Materials Project in space group Cmcm too but with its atoms arranged differently. That structure has a formation energy of −3.275 eV per atom and 11.4 Å³ per atom, and is listed with 16 atoms in its primitive cell. On its own mesh of k-points, that structure's gap is 3.3 eV in r²SCAN.", "The TiO₂ in the mixture lies 14 meV per atom below its usual form, which is in space group P4_2/mnm (COD 9001681).", "No moments survive from a start with parallel spins.", "The band gap is indirect, from Γ to the zone-boundary point k = (0, 1, 0). The least direct gap lies at Γ. Here k is in the reciprocal axes of the conventional cell."]}, "run_times": {"relaxation_and_ground_state": ["The learned potential PET-MAD, first guess at the structure, which DFT may not use (16 atoms): 18 s on 4 vCPUs (AMD EPYC).", "r²SCAN single point, 2 runs (16 atoms): 12 s (192 k-points) and 16 s (48 k-points, spin-polarised) on 4 vCPUs (AMD EPYC).", "r²SCAN relaxation (16 atoms, 48 k-points, 6 steps): 20 s on 4 vCPUs (AMD EPYC).", "r²SCAN single point with band energies (16 atoms, 48 k-points, bands at 76 k-points): 6 s on 16 vCPUs (AMD EPYC).", "r²SCAN single point with band energies (16 atoms, 48 k-points, bands at 14 k-points): 9 s on 4 vCPUs (AMD EPYC).", "Together these used 6.6 vCPU-minutes."]}}